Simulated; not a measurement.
{"formula": "Dy2OS2", "space_group": "Pnma", "property": "point defect", "of": {"defect": "S on O's site"}, "method": {"name": "HSE06 supercell at one k-point, with the atoms held where r²SCAN left them after a search in PBEsol, and corrected for its size", "program": "VASP 6.6.1, with our DFT code for the band gap and the permittivities, and pydefect 0.10.1 for the correction"}, "notes": ["Charges from +2 to −2 were calculated, in a supercell of 80 atoms whose images lie 10.1 Å apart. There, at one mean-value k-point, away from Γ, VASP relaxed 17 defect structures with PBEsol, and then, with r²SCAN, the best at each charge that the defect held. A relaxation stops, often at its first step in the second functional, once it is predicted to gain under 4 meV more in the first or 8 meV in the second, and that gain is counted. One that runs out of steps may have up to 50 meV left. The size correction (after Kumagai and Oba) uses a static permittivity of 15.3 to 18.1 by axis.", "An electron that might trap itself beside it wasn't sought. Only the nearest neighbours are listed, so longer bonds may be left out.", "The remaining notes are on the crystal's structure and ground state.", "Dy is calculated as trivalent, with its 4f electrons held in the core, so their moment and levels are left out. Its PAW file is pslibrary's, regenerated with an added f projector that was set by agreement with VASP.", "The gap in r²SCAN is usually too narrow, but the 4f levels that are left out, above all Pr's and Tb's, can really lie inside a wide gap, and make the real one narrower still."], "caution": "Some of these results are doubtful; see the notes after them.", "structure": {"cell": {"a": 15.536, "b": 3.796, "c": 6.727}, "sites": [["Dy", "4c", 0.0408, 0.25, 0.2054], ["Dy", "4c", 0.1645, 0.25, 0.7557], ["O", "4c", 0.0307, 0.25, 0.8689], ["S", "4c", 0.3187, 0.25, 0.5454], ["S", "4c", 0.4004, 0.25, 0.0133]], "relaxed_in": "r²SCAN", "starting_structure": "a measured one from the Crystallography Open Database"}, "values": {"host_band_gap_eV": 3.13, "stable_charges": [2, 0], "transition_levels": [{"charges": "+2/0", "above_valence_band_eV": 1.05, "below_conduction_band_eV": 2.08}]}, "ground_state": {"method": "r²SCAN", "program": "our DFT code", "energy_above_hull_meV_per_atom": 12, "magnetic_order_without_4f_moments": "none"}, "notes_on_the_results": {"notes": ["VASP then ran HSE06 on four of the defect's structures and on the perfect cell, with the atoms held. Those are the states that were stable in r²SCAN or might become so, and the hybrid hasn't tested any other charge. The valence-band top is the perfect cell's highest level, moved by r²SCAN's step from its k-point to the true top, and the gap of 3.1 eV is HSE06's by our DFT code. The 4f electrons of Dy are held in the core, so any band edge, level or trapping that they would bring is left out.", "As the Fermi level rises through the gap, the defect's charge goes from +2 to 0. (+2/0) lies 1.05 eV above the valence-band top and 2.08 eV below the conduction-band bottom. It takes more than one electron at once (negative U), and there the charge +1 lies 0.31 eV higher. No negative state was found to be stable in the gap.", "Counting from the valence-band top, the study from r²SCAN's energies, in the same gap, has (+2/0) at 0.99 eV.", "At a charge of 0, it has 4 Dy at 2.53 to 2.57 Å and 2 O at 2.93 Å, where O had 4 Dy at 2.21 to 2.27 Å and 2 O at 2.76 Å. At a charge of +2, it has 1 S at 2.08 Å, where O had 4 Dy at 2.21 to 2.27 Å (of which 4 Dy are now 2.63 to 2.85 Å away), and lies 0.6 Å off the site, and one Dy atom has moved 1.0 Å away from the defect's site.", "HSE06 often makes so wide a gap too narrow, by a few tenths of an eV or, in the widest, by over 2 eV, so levels may lie further from one edge or both than is given, and one just inside the true gap may be missed.", "Another form of this crystal is 3 meV per atom lower, so this one may be unstable to a distortion that this supercell can't hold."], "on_the_method": {"known_error": "This sort of defect wasn't checked systematically, but donors' levels deeper than 0.1 eV were 0.3 eV from measured ones on average, and anion vacancies' 0.5 eV."}}, "run_times": {"this_property": ["Our DFT code, r²SCAN single point (20 atoms, 24 k-points): 19 s on 4 vCPUs (Intel Xeon).", "Our DFT code, HSE06 single point (20 atoms, 24 k-points): 2.0 min on 16 vCPUs (AMD EPYC).", "Our DFT code, r²SCAN single point with band energies (20 atoms, 64 k-points, bands at 4 k-points): 28 s on 4 vCPUs (Intel Xeon).", "Our DFT code, r²SCAN DFPT Γ-point phonons, permittivity and Born charges with their ground state (20 atoms, 40 k-points, 384-point k-mesh for the field's response in a reduced basis): 12 min on 16 vCPUs (AMD EPYC).", "pydefect, finite-size charge corrections, 25 runs: 1 to 5 s each on 4 vCPUs, summing to 49 s.", "Its runs, timed or not, include those on the perfect crystal, and the semilocal search for the defect's structures."]}}